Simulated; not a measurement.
{"formula": "Ag2TiI6O18", "space_group": "R-3", "property": "relaxed structure and formation energy", "method": {"name": "r²SCAN", "program": "our DFT code", "known_error": "On oxides and halides in our tests, it missed measured formation enthalpies by 0.07 eV per atom and volumes by 1% on average. Its competing phases and elements may have used any of our builds. Put on one zero, their energies agreed within 0.13 meV per atom in nine of ten, but about one magnetic run in fifty ended in another state."}, "notes": ["A learned potential took the relaxation's first steps, and DFT finished it. No distortion of lower symmetry was looked for, except any that an order of spins or orbitals brings, so the crystal may be unstable against one.", "The values with spin–orbit coupling rest on a further run, with no atom moved. All the others leave it out. In our tests on six compounds, our DFT code and VASP differed by 0.01 eV per atom on average in the coupling's effect on the formation energy.", "The hull is built from a list of measured and predicted phases of these elements, in the same method. Most of those were relaxed by a learned potential and then loosely by DFT, which in a few left the potential's cell as it was.", "In our tests the cohesive energies of 22 transition metals missed by 0.4 eV per atom on average, and a compound carries its elements' errors in proportion.", "A label such as O1 counts that element's sites, in the structure's order.", "Our list of phases has no other structure of this formula, so none was compared.", "r²SCAN puts Cu's and Ag's filled d levels too high, so such a compound's gap is typically 0.8 to 1.5 eV too narrow, and can close.", "With spin–orbit coupling a gap in r²SCAN is usually too narrow, so it needn't be nearer the real one than the gap without."], "values": {"formation_energy_eV_per_atom": -0.611, "energy_above_hull_meV_per_atom": 1, "cohesive_energy_eV_per_atom": 3.17, "band_gap_eV": 2.64, "gap_is_direct": false, "least_direct_gap_eV": 2.67, "density_g_per_cm3": 5.58, "volume_Å3_per_atom": 14.46, "magnetic_order": "none", "formation_energy_with_spin_orbit_eV_per_atom": -0.596, "band_gap_with_spin_orbit_eV": 2.47, "least_direct_gap_with_spin_orbit_eV": 2.53, "dimensions_of_bonding": 3, "is_polar": false, "nearest_neighbours_Å": {"I–O": 1.81, "Ti–O": 1.96, "Ag–O": 2.51}, "neighbours": {"Ag": "9 O (3 at 2.51, 3 at 2.83 and 3 at 2.91 Å)", "Ti": "6 O at 1.96 Å [TiO₆ octahedron]", "I": "4 O (3 at 1.81 to 1.89 and 1 at 2.34 Å) [IO₃ trigonal pyramid]", "O1": "1 I at 1.81 Å and 1 Ag at 2.51 Å (I–O–Ag 116°)", "O2": "2 I at 1.82 and 2.34 Å (122° apart) and 1 Ag at 2.83 Å", "O3": "1 I at 1.89 Å, 1 Ti at 1.96 Å (I–O–Ti 132°) and 1 Ag at 2.91 Å"}, "shortest_distances_of_other_pairs_Å": {"Ag–Ti": 3.6}, "lowest_mixture_of_other_formulas": [{"formula": "Ti(IO3)4", "space_group": "P-1", "share_of_atoms": 0.63, "formation_energy_eV_per_atom": -0.783, "structure_is_from": "OQMD"}, {"formula": "AgIO3", "space_group": "Pbca", "share_of_atoms": 0.37, "formation_energy_eV_per_atom": -0.319, "structure_is_from": "the Materials Project"}], "energy_above_that_mixture_meV_per_atom": 1}, "measured": ["Measured at an unlisted temperature: a = 10.933 Å and c = 11.281 Å (Sun et al., Dalton Transactions, 2009; COD 7024503). The relaxed volume is 0.3% larger. In the measured cell, the relaxed fractional coordinates put every atom within 0.07 Å of its measured place.", "Measured: volume 14.42 Å³/atom (293 K, diffraction)."], "structure": {"cell": {"a": 10.895, "c": 11.394}, "sites": [["Ag", "6c", 0, 0, 0.3159], ["Ti", "3a", 0, 0, 0], ["I", "18f", 0.005, 0.397, 0.7735], ["O", "18f", 0.0721, 0.5767, 0.3585], ["O", "18f", 0.0773, 0.5518, 0.112], ["O", "18f", 0.0818, 0.1675, 0.101]], "relaxed_in": "r²SCAN", "before_relaxation": {"source": "a measured one from the Crystallography Open Database", "space_group": "R-3", "cell": {"a": 10.933, "c": 11.281}, "sites": [["Ag", "6c", 0, 0, 0.3218], ["Ti", "3a", 0, 0, 0], ["I", "18f", 0.0073, 0.3981, 0.7739], ["O", "18f", 0.0674, 0.5745, 0.3602], ["O", "18f", 0.076, 0.5524, 0.1118], ["O", "18f", 0.0791, 0.1655, 0.1022]]}}, "notes_on_the_results": {"notes": ["Through its 9 O, Ag shares a face with 1 Ti, edges with 3 I, and corners with 6 I. Through its 6 O, Ti shares faces with 2 Ag, and corners with 6 I. Through its 4 O, I shares an edge with 1 Ag, and corners with 2 Ag, 1 Ti and 2 I (I–O–I 122°).", "The formation energy is relative to fcc Ag, ω-Ti (lower in r²SCAN than its usual form), solid I₂ and O₂ molecules.", "No moments survive from a start with parallel spins.", "The band gap is indirect, from a point near k = (0, 0.08, 1.17) to the zone-boundary point k = (0.5, 0.5, 0). At their nearest, the two edges' k-points lie 0.29 Å⁻¹ apart. The least direct gap lies at the zone-boundary point k = (0.5, 0.5, 0). Here k is in the reciprocal axes of the conventional cell."]}, "run_times": {"relaxation_and_ground_state": ["Our DFT code, r²SCAN single point, 2 runs (27 atoms): 10 s (3×3×3 k-mesh) and 25 s (32 k-points, spin-polarised) on 4 vCPUs (AMD EPYC).", "Our DFT code, r²SCAN single point (27 atoms, 5×5×5 k-mesh): 10 s on 16 vCPUs (AMD EPYC).", "Our DFT code, r²SCAN relaxation (27 atoms, 32 k-points, 10 steps): 15 s on 16 vCPUs (AMD EPYC).", "Our DFT code, r²SCAN single point with band energies, 2 runs (27 atoms, 3×3×3 k-mesh): 6 s (bands at 14 k-points) and 10 s (bands at 33 k-points) on 16 vCPUs (AMD EPYC).", "Our DFT code, r²SCAN+SOC single point with band energies, 2 runs (27 atoms, 3×3×3 k-mesh): 14 s (bands at 9 k-points) and 17 s (with a search for the band edges over many further k-points) on 16 vCPUs (AMD EPYC).", "Together these used 22 vCPU-minutes."]}}